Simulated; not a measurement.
{"formula": "Ca3Ni2Zn7", "space_group": "R-3m", "property": "relaxed structure and formation energy", "method": {"name": "r²SCAN", "program": "dft", "known_error": "On alloys and other crystals with few anions or none in our tests, it missed measured formation enthalpies by 0.05 eV per atom and volumes by 1.5% on average. Its competing phases and elements may have used any of our builds. Put on one zero, their energies agreed within 0.13 meV per atom in nine of ten, but about one magnetic run in fifty ended in another state."}, "notes": ["A learned potential took the relaxation's first steps, and DFT finished it. No distortion of lower symmetry was looked for, except any that an order of spins or orbitals brings, so the crystal may be unstable against one.", "The hull is built from a list of measured and predicted phases of these elements, in the same method. Most of those were relaxed by a learned potential and then loosely by DFT, which in a few left the potential's cell as it was.", "In our tests the cohesive energies of 22 transition metals missed by 0.4 eV per atom on average, and a compound carries its elements' errors in proportion.", "The states at the Fermi level are averaged over about 0.1 eV.", "A label such as Ca1 counts that element's sites, in the structure's order.", "The formation energy is relative to fcc Ca, ferromagnetic fcc Ni and hcp Zn.", "Our list of phases has no other structure of this formula, so none was compared."], "structure": {"cell": {"a": 5.387, "c": 25.004}, "sites": [["Ca", "3a", 0, 0, 0], ["Ca", "6c", 0, 0, 0.1447], ["Ni", "6c", 0, 0, 0.3316], ["Zn", "3b", 0, 0, 0.5], ["Zn", "18h", 0.1641, 0.8359, 0.4097]], "relaxed_in": "r²SCAN", "before_relaxation": {"source": "a calculated one from the Alexandria database", "space_group": "R-3m", "cell": {"a": 5.424, "c": 25.635}, "sites": [["Ca", "3a", 0, 0, 0], ["Ca", "6c", 0, 0, 0.1438], ["Ni", "6c", 0, 0, 0.3328], ["Zn", "3b", 0, 0, 0.5], ["Zn", "18h", 0.1661, 0.8339, 0.4097]]}}, "values": {"formation_energy_eV_per_atom": -0.259, "energy_above_hull_meV_per_atom": 55, "cohesive_energy_eV_per_atom": 2.41, "band_gap_eV": 0.0, "states_at_fermi_level_per_eV_per_atom": 0.54, "unenhanced_sommerfeld_coefficient_mJ_per_K2_per_mol_of_atoms": 1.27, "density_g_per_cm3": 5.51, "volume_Å3_per_atom": 17.45, "magnetic_order": "none", "dimensions_of_bonding": 3, "is_polar": false, "nearest_neighbours_Å": {"Ni–Zn": 2.44, "Zn–Zn": 2.65, "Ca–Ni": 3.11, "Ca–Zn": 3.16}, "neighbours": {"Ca1": "6 Ni at 3.11 Å, 12 Zn at 3.30 Å and 2 Ca at 3.62 Å", "Ca2": "12 Zn (3 at 3.16, 6 at 3.19 and 3 at 3.22 Å) and 4 Ca (3 at 3.30 and 1 at 3.62 Å)", "Ni": "6 Zn (3 at 2.44 and 3 at 2.48 Å), 3 Ca at 3.11 Å and 3 Ni at 3.11 Å", "Zn1": "6 Zn at 2.73 Å and 6 Ca at 3.16 Å [icosahedron]", "Zn2": "2 Ni at 2.44 and 2.48 Å, 5 Zn (2 at 2.65 and 3 at 2.73 Å) and 5 Ca (2 at 3.19, 1 at 3.22 and 2 at 3.30 Å) [icosahedron]"}, "lowest_mixture_of_other_formulas": [{"formula": "CaZn2", "space_group": "Imma", "share_of_atoms": 0.5, "formation_energy_eV_per_atom": -0.318, "structure_is_from": "the Materials Project"}, {"formula": "CaNi2Zn3", "space_group": "P6/mmm", "share_of_atoms": 0.5, "formation_energy_eV_per_atom": -0.31, "structure_is_from": "the Materials Project"}], "energy_above_that_mixture_meV_per_atom": 55}, "notes_on_the_results": {"notes": ["No lower state came from starting with parallel or opposed spins."]}, "run_times": {"relaxation_and_ground_state": ["The learned potential PET-OMat, first guess at the structure, which DFT may not use (12 atoms): 11 s on 4 vCPUs (AMD EPYC).", "r²SCAN single point, 8 runs (12 atoms): from 12 s (196 k-points, light settings) to 32 s (196 k-points, spin-polarised, light settings) on 4 vCPUs (AMD EPYC), summing to 2.7 min.", "r²SCAN single point, 3 runs (24 atoms, spin-polarised, light settings): from 10 s (98 k-points) to 22 s (100 k-points) on 16 vCPUs (AMD EPYC), summing to 49 s.", "r²SCAN relaxation, 2 runs (12 atoms): 10 s (196 k-points, 6 steps) and 13 s (500 k-points, 5 steps) on 16 vCPUs (AMD EPYC).", "r²SCAN single point with band energies (12 atoms, 242 k-points, bands at 150 k-points): 15 s on 16 vCPUs (AMD EPYC).", "Together these used 35 vCPU-minutes."]}}